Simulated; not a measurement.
{"material": "amorphous Ga₇₄Sn₂₆ oxide", "nominal_atomic_percent": {"Ga": 28.14, "O": 61.98, "Sn": 9.89}, "how_its_cells_were_made": "The learned potential PET-MAD-S 1.6 cooled 6 melts of about 100 atoms (starting temperature 3300 to 4100 K) at 72 to 90 K/ps, with its pressure corrected to DFT's, to 45% of their starting temperature, and then to 300 K in a few ps. VASP, in r²SCAN+rVV10 without spin, then relaxed each glass's atoms and volume at 0 K. Springs kept the hot anions from pairing. So fast a quench leaves more disorder than a real glass has, and the composition may really crystallise or unmix.", "cell": "Number 5 of 6. One cell's values scatter about the glass's.", "atoms_in_the_cell": {"Ga": 28, "O": 60, "Sn": 9}, "structure": {"method": "A learned potential's quench, last relaxed in r²SCAN+rVV10 by our DFT code.", "cubic_cell_side_angstrom": 10.544, "positions_angstrom": {"Ga": [[10.08, 9.79, 5.33], [5.21, 0.05, 2.98], [10.39, 0.71, 8.3], [7.58, 0.02, 8.25], [2.01, 7.87, 2.25], [5.24, 10.07, 6.42], [8.03, 1.32, 1.74], [5.41, 6.81, 7.12], [9.54, 6.78, 4.64], [1.84, 4.96, 0.54], [3.46, 4.81, 7.86], [8.71, 3.93, 5.73], [6.95, 6.6, 9.75], [7.28, 5.93, 3.25], [4.67, 1.43, 8.99], [5.76, 3.35, 6.91], [9.17, 5.32, 0.53], [4.51, 2.85, 4.14], [7.48, 1.06, 4.94], [3.97, 6.82, 10.42], [7.88, 9.09, 2.99], [4.19, 5.34, 2.99], [0.04, 1.95, 5.09], [2.48, 1.5, 7.23], [1.53, 4.51, 4.93], [0.01, 10.36, 1.44], [0.44, 3.03, 2.06], [5.25, 9.37, 10.52]], "O": [[6.02, 8.9, 3.03], [1.99, 4.8, 9.27], [1.37, 9.09, 5.17], [9.83, 1.74, 1.56], [3.09, 6.77, 3.32], [1.48, 10.44, 7.63], [4.28, 6.32, 8.67], [2.24, 6.76, 0.7], [5.74, 2.36, 5.36], [9.0, 9.42, 8.34], [3.57, 8.65, 10.03], [8.36, 9.94, 4.54], [1.7, 0.65, 1.96], [8.72, 1.36, 8.88], [4.87, 0.13, 1.17], [0.62, 3.32, 3.82], [0.76, 6.24, 4.7], [1.02, 7.84, 8.22], [4.37, 5.33, 1.05], [6.78, 1.11, 3.14], [6.02, 10.33, 9.2], [6.64, 4.76, 9.74], [3.74, 2.95, 7.7], [3.22, 9.19, 2.92], [5.05, 5.03, 6.67], [5.77, 7.59, 0.22], [9.53, 4.09, 9.63], [9.74, 7.99, 6.03], [6.9, 0.32, 6.56], [5.47, 3.84, 2.86], [7.65, 3.82, 7.18], [6.16, 2.31, 8.4], [3.27, 4.22, 4.24], [10.51, 3.64, 6.15], [2.08, 1.63, 5.41], [5.78, 8.29, 6.03], [0.14, 4.87, 1.43], [0.43, 8.67, 2.11], [8.33, 5.38, 4.7], [0.38, 10.31, 10.1], [8.54, 10.07, 1.56], [8.52, 7.37, 3.19], [3.51, 7.43, 6.05], [7.12, 7.1, 8.01], [8.79, 6.85, 10.1], [4.07, 0.4, 7.47], [3.84, 1.47, 3.1], [8.68, 2.42, 4.68], [4.41, 10.17, 4.76], [7.33, 2.53, 0.54], [7.61, 5.14, 1.61], [9.88, 5.78, 7.42], [0.19, 0.44, 3.94], [3.04, 0.75, 9.77], [0.97, 2.31, 8.24], [9.89, 0.74, 6.44], [1.98, 5.16, 6.73], [2.13, 3.28, 1.29], [4.58, 2.64, 0.06], [5.6, 6.33, 3.81]], "Sn": [[2.22, 0.11, 3.98], [4.5, 8.04, 4.31], [3.23, 1.54, 1.06], [9.29, 7.51, 8.1], [7.84, 3.13, 9.11], [1.54, 7.38, 6.28], [0.45, 4.25, 8.08], [1.98, 9.49, 9.26], [5.89, 3.92, 0.9]]}}, "density": {"method": "The volume that VASP's r²SCAN+rVV10 gave after the learned potential's quench.", "known_error": "It was 4% from the measured density (root mean square) in 45 oxide glasses and dense films.", "g_per_cm3": 5.64}, "thermal_conductivity": {"method": "Calculated by the harmonic theory of Allen and Feldman, in r²SCAN+rVV10 without spin, by our plane-wave PAW DFT code. That relaxed the cell's atoms again at its volume, to 0.003 eV/Å, and found its force constants by perturbation theory, at 500 eV and Γ. They were interpolated to 4×4×4 wavevectors, with the long-ranged forces of the Born charges. A mode's diffusivity sums its couplings to the others by the heat flux, and we gave that sum's delta function a Gaussian's standard deviation of 1.1 meV, which is four spacings of the lower half of the modes. The modes have Bose–Einstein statistics, and the structure is frozen at every temperature. Anharmonicity, the long free paths of sound waves, any electrons' heat and a film's interfaces are left out.", "known_error": "It usually reads low, and it failed its check on films. For about 55 bulk oxide glasses at room temperature, it gave a median 0.8 of the measured value, and 0.65 to 1.1 for eight in ten. About a quarter of those were measured as diffusivities, which we multiplied by our own heat capacities. For 19 oxide and nitride films the median was 0.8 too, but that range was 0.5 to 1.6, and it predicted the changes between one laboratory's films no better than assuming none. In–Zn and In–Ga–Zn oxides read 0.45 to 0.75, and no oxide of Hf or Zr could be checked. Other temperatures are nearly unchecked, and the cold values can be much lower still, as Si₃N₄'s was at 100 K.", "at_300_k_w_per_m_k": 0.871, "along_x_y_and_z_at_300_k_w_per_m_k": [0.914, 0.917, 0.782], "by_temperature_w_per_m_k": {"100 K": 0.465, "150 K": 0.628, "200 K": 0.739, "250 K": 0.817, "300 K": 0.871, "400 K": 0.939, "500 K": 0.976, "600 K": 0.999}}, "dielectric_response": {"method": "Perturbation theory in r²SCAN+rVV10 by our DFT code, on a shifted 2×2×2 mesh, with the ions' part from the harmonic modes at Γ. One soft mode can dominate that part in a cell.", "known_error": "These weren't themselves checked against measurements. In 356 oxide cells both constants were a median 2% above those of a method in VASP, whose static constant erred by about 25% against measured oxides. That one was 1.6 to 1.8 times too high for five of nine films with much La or Zr, and only 0.4 to 0.6 of the four highest measured constants, those of Nb₂O₅, SrTa₂O₆, LaLuO₃ and a bismuth borate.", "electronic_dielectric_constant": 3.78, "static_dielectric_constant": 12.1, "mean_born_charges_e": {"Ga": 3.0, "O": -2.0, "Sn": 4.02}}, "run_times": ["r²SCAN+rVV10 relaxation, perturbation theory with a field and Allen–Feldman sums in our DFT code (97 atoms): 528 s on 16 vCPUs (AMD EPYC)."]}